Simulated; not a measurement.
{"formula": "RhPt3Ga", "space_group": "Cmcm", "property": "relaxed structure and formation energy", "method": {"name": "r²SCAN", "program": "our DFT code", "known_error": "On alloys and other crystals with few anions or none in our tests, it missed measured formation enthalpies by 0.05 eV per atom and volumes by 1.5% on average. Its competing phases and elements may have used any of our builds. Put on one zero, their energies agreed within 0.13 meV per atom in nine of ten, but about one magnetic run in fifty ended in another state."}, "notes": ["A learned potential took the relaxation's first steps, and DFT finished it. No distortion of lower symmetry was looked for, except any that an order of spins or orbitals brings, so the crystal may be unstable against one.", "The values with spin–orbit coupling rest on a further run, with no atom moved. All the others leave it out. In our tests on six compounds, our DFT code and VASP differed by 0.01 eV per atom on average in the coupling's effect on the formation energy.", "The hull is built from a list of measured and predicted phases of these elements, in the same method. Most of those were relaxed by a learned potential and then loosely by DFT, which in a few left the potential's cell as it was.", "In our tests the cohesive energies of 22 transition metals missed by 0.4 eV per atom on average, and a compound carries its elements' errors in proportion.", "The states at the Fermi level are averaged over about 0.1 eV.", "A label such as Pt1 counts that element's sites, in the structure's order.", "The formation energy is relative to fcc Rh, fcc Pt and α-Ga.", "Our list of phases has no other structure of this formula, so none was compared."], "structure": {"cell": {"a": 3.924, "b": 19.391, "c": 3.868}, "sites": [["Rh", "4c", 0, 0.1519, 0.25], ["Pt", "4c", 0, 0.5555, 0.25], ["Pt", "4c", 0, 0.747, 0.25], ["Pt", "4c", 0, 0.9487, 0.25], ["Ga", "4c", 0, 0.3523, 0.25]], "relaxed_in": "r²SCAN", "before_relaxation": {"source": "a calculated one from the Alexandria database", "space_group": "Cmcm", "cell": {"a": 3.953, "b": 19.589, "c": 3.909}, "sites": [["Rh", "4c", 0, 0.1518, 0.25], ["Pt", "4c", 0, 0.555, 0.25], ["Pt", "4c", 0, 0.7476, 0.25], ["Pt", "4c", 0, 0.9492, 0.25], ["Ga", "4c", 0, 0.3523, 0.25]]}}, "values": {"formation_energy_eV_per_atom": -0.326, "energy_above_hull_meV_per_atom": 57, "cohesive_energy_eV_per_atom": 5.39, "band_gap_eV": 0.0, "states_at_fermi_level_per_eV_per_atom": 0.8, "unenhanced_sommerfeld_coefficient_mJ_per_K2_per_mol_of_atoms": 1.9, "density_g_per_cm3": 17.1, "volume_Å3_per_atom": 14.72, "magnetic_order": "none", "formation_energy_with_spin_orbit_eV_per_atom": -0.311, "band_gap_with_spin_orbit_eV": 0.0, "states_at_fermi_level_with_spin_orbit_per_eV_per_atom": 0.77, "dimensions_of_bonding": 3, "is_polar": false, "nearest_neighbours_Å": {"Pt–Ga": 2.63, "Rh–Pt": 2.69}, "neighbours": {"Rh": "8 Pt (2 at 2.69, 2 at 2.71 and 4 at 2.75 Å) and 4 Ga at 2.76 Å [cuboctahedron]", "Pt1": "2 Ga at 2.63 Å, 2 Rh at 2.71 Å and 8 Pt (4 at 2.76, 2 at 2.85 and 2 at 2.89 Å) [cuboctahedron]", "Pt2": "4 Rh (2 at 2.69 and 2 at 2.75 Å), 4 Ga (2 at 2.73 and 2 at 2.83 Å) and 4 Pt at 2.76 Å [cuboctahedron]", "Pt3": "2 Ga at 2.71 Å, 2 Rh at 2.75 Å and 8 Pt (4 at 2.76, 2 at 2.77 and 2 at 2.85 Å) [cuboctahedron]", "Ga": "8 Pt at 2.63 to 2.83 Å and 4 Rh at 2.76 Å [cuboctahedron]"}, "shortest_distances_of_other_pairs_Å": {"Rh–Rh": 3.87, "Ga–Ga": 3.87}, "lowest_mixture_of_other_formulas": [{"formula": "Pt3Ga", "space_group": "P4/mbm", "share_of_atoms": 0.8, "formation_energy_eV_per_atom": -0.48, "structure_is_from": "the Materials Project"}, {"formula": "Rh", "share_of_atoms": 0.2}], "energy_above_that_mixture_meV_per_atom": 57}, "notes_on_the_results": {"notes": ["No lower state came from starting with parallel or opposed spins. The first, coarse run had moments, which died in the relaxation."]}, "run_times": {"relaxation_and_ground_state": ["The learned potential PET-MAD, first guess at the structure, which DFT may not use (10 atoms): 11 s on 4 vCPUs (AMD EPYC).", "Our DFT code, r²SCAN single point, 17 runs (10 atoms): from 15 s (243 k-points, light settings) to 72 s (243 k-points, spin-polarised, light settings) on 4 vCPUs (Intel Xeon), summing to 11 min.", "Our DFT code, r²SCAN single point, 4 runs (20 atoms, spin-polarised, light settings): from 19 s (135 k-points) to 32 s (120 k-points) on 16 vCPUs, summing to 99 s.", "Our DFT code, r²SCAN relaxation, 2 runs (10 atoms, 240 k-points, spin-polarised, 5 steps): 16 to 27 s each on 16 vCPUs.", "Our DFT code, r²SCAN single point with band energies (10 atoms, 280 k-points, bands at 270 k-points): 9 s on 16 vCPUs (AMD EPYC).", "Our DFT code, r²SCAN single point with density of states (10 atoms, 160 k-points, 1,280-point k-mesh for the density of states): 11 s on 16 vCPUs (Intel Xeon).", "Our DFT code, r²SCAN+SOC single point with density of states (10 atoms, 160 k-points, 1,280-point k-mesh for the density of states): 35 s on 16 vCPUs (AMD EPYC).", "Together these used 96 vCPU-minutes."]}}